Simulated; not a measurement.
{"formula": "InGa4Sb5", "space_group": "R3m", "property": "lattice thermal conductivity", "of": {"temperature_K": 300}, "method": {"name": "the phonons' Boltzmann equation with three-phonon, four-phonon and isotope scattering, and wave-like tunnelling between branches, on forces from r²SCAN+rVV10", "program": "The DFT code, phono3py 4.13 and FourPhonon 1.3, with our own scripts for the force constants", "known_error": "In our test of r²SCAN near 300 K on 44 crystals that are bonded in three dimensions, it lay typically 13% above single crystals' measured values and 50% above polycrystals', and one in ten was off by a factor of 2."}, "notes": ["In and Ga are ordered here on sites with like surroundings, over which a real sample may mix them at random. The conductivity is the ordered model's. Scattering by disorder is left out, so the disordered alloy's may be several times lower, above all where it mixes unlike masses.", "The conductivity is a mean over directions, for the perfect lattice as it is at 0 K, whether or not that survives to this temperature.", "The force constants were fitted to the forces in 142 randomly displaced supercells, without the long-range forces of Born charges, for which the crystal's gap in r²SCAN+rVV10 is too narrow.", "The strongest bonds set the cubic forces' share, which says little of a loosely held atom.", "The carriers' medians are weighted by the heat that each mode carries, and that of the free path needn't be the product of the other two. These medians follow whichever modes still carry the heat, so more scattering can raise them.", "Branches are counted from the lowest at each wavevector.", "The phonons' mesh has 867 wavevectors, and a listed mode's share of the heat is that of all its equivalent wavevectors together. The modes nearest Γ also stand for the longer waves that the mesh misses, so their shares, and those of the lowest frequencies, depend on the mesh. The four-phonon rates are sampled at random, so the lifetime and share of a mode that is scattered mostly that way can be far off.", "Tunnelling between branches is in the conductivity, and is left out of the shares of the heat and of the medians.", "The grains' walls are taken to scatter every phonon. The values by axis within one grain have the bulk crystal's tunnelling.", "An element's sites are numbered in the order in which the structure lists them.", "Wavevectors q are in the reciprocal axes of the conventional cell.", "The values leave out spin–orbit coupling.", "The remaining notes are on the crystal's structure and ground state.", "With spin–orbit coupling a gap in r²SCAN+rVV10 is usually too narrow, so it needn't be nearer the real one than the gap without."], "caution": "The crystal's structure or ground state is in some doubt; see the notes after the results.", "structure": {"cell": {"a": 4.373, "c": 53.734}, "sites": [["In", "3a", 0, 0, 0], ["Ga", "3a", 0, 0, 0.1988], ["Ga", "3a", 0, 0, 0.4017], ["Ga", "3a", 0, 0, 0.5973], ["Ga", "3a", 0, 0, 0.8002], ["Sb", "3a", 0, 0, 0.0523], ["Sb", "3a", 0, 0, 0.248], ["Sb", "3a", 0, 0, 0.4509], ["Sb", "3a", 0, 0, 0.6463], ["Sb", "3a", 0, 0, 0.8495]], "relaxed_in": "r²SCAN+rVV10", "starting_structure": "a calculated one from the Materials Project"}, "values": {"conductivity_W_per_m_K": 15, "conductivity_by_axis_W_per_m_K": {"a": 17, "b": 17, "c": 11}, "isotopically_pure_conductivity_W_per_m_K": 15, "conductivity_in_100_nm_grains_W_per_m_K": 6.2, "conductivity_by_axis_within_one_100_nm_grain_W_per_m_K": {"a": 7.6, "b": 7.6, "c": 3.6}, "frequency_below_which_heat_is_carried_in_100_nm_grains_cm-1": {"50%": 56, "90%": 117}, "percent_of_heat_by_the_lowest_three_branches_in_100_nm_grains": 26, "lattice_thermal_diffusivity_mm2_per_s": 11, "isochoric_heat_capacity_MJ_per_m3_K": 1.33, "heat_carriers": {"median_free_path_nm": 160, "median_speed_km_per_s": 2.1, "median_lifetime_ps": 84, "percent_of_heat_capacity_that_carries_half_the_heat": 1.5}, "frequency_below_which_heat_is_carried_cm-1": {"50%": 39, "90%": 89}, "percent_of_heat_by_frequency_cm-1": {"0 to 20": 14, "20 to 40": 38, "40 to 60": 25, "60 to 80": 12, "80 to 100": 4, "100 to 120": 4, "over 120": 4}, "percent_of_heat_by_branch": {"1": 17, "2": 17, "3": 10, "4": 7, "5": 12, "6": 5, "7 to 30": 32}, "modes_that_carry_the_most_heat": [{"branch": 3, "at": "q = (1/17, 0, 0)", "equivalent_wavevectors": 6, "frequency_cm-1": 22, "speed_km_per_s": 4.2, "lifetime_ps": 280, "percent_of_heat": 5.0}, {"branch": 1, "at": "q = (1/17, 0, 0)", "equivalent_wavevectors": 6, "frequency_cm-1": 11, "speed_km_per_s": 2.2, "lifetime_ps": 710, "percent_of_heat": 3.5}, {"branch": 5, "at": "q = (0, 1/17, 1)", "equivalent_wavevectors": 6, "frequency_cm-1": 34, "speed_km_per_s": 3.9, "lifetime_ps": 200, "percent_of_heat": 3.3}, {"branch": 5, "at": "q = (1/17, 0, 1)", "equivalent_wavevectors": 6, "frequency_cm-1": 32, "speed_km_per_s": 3.9, "lifetime_ps": 180, "percent_of_heat": 3.0}, {"branch": 2, "at": "q = (1/17, 0, 0)", "equivalent_wavevectors": 6, "frequency_cm-1": 12, "speed_km_per_s": 2.3, "lifetime_ps": 530, "percent_of_heat": 2.8}, {"branch": 5, "at": "q = (0, 0, 1)", "equivalent_wavevectors": 2, "frequency_cm-1": 27, "speed_km_per_s": 4.3, "lifetime_ps": 220, "percent_of_heat": 2.1}, {"branch": 1, "at": "q = (1/17, 0, 1)", "equivalent_wavevectors": 6, "frequency_cm-1": 19, "speed_km_per_s": 2.4, "lifetime_ps": 330, "percent_of_heat": 2.0}, {"branch": 2, "at": "q = (0, 1/17, 1)", "equivalent_wavevectors": 6, "frequency_cm-1": 20, "speed_km_per_s": 2.4, "lifetime_ps": 270, "percent_of_heat": 1.7}], "heat_capacity_weighted_anharmonic_linewidth_percent_of_frequency": 0.62, "cubic_forces_at_classical_thermal_displacements_percent_of_harmonic": 17, "four_phonon_percent_of_heat_carrying_phonons_scattering": 21, "tunnelling_percent_of_conductivity": 1}, "measured": ["Measured on Ga0.8In0.2Sb (alloy, F-43m): thermal conductivity 0.068 W/(cm K) (polycrystal, 300 K)."], "ground_state": {"method": "r²SCAN+rVV10", "program": "dft", "energy_above_hull_meV_per_atom": 15, "magnetic_order": "none"}, "notes_on_the_results": {"notes": ["The conductivity would be 30% higher without four-phonon scattering, and 1% lower in the relaxation-time approximation.", "Our own correction for the longest sound waves, which phono3py's mesh samples poorly, gives 11% of the conductivity.", "By the fitted force constants, the lowest optical mode at Γ is 29 cm⁻¹, moving the atoms mostly perpendicular to c, with 54% of its kinetic energy on Sb (33% on Sb4 and 11% on Sb3), 33% on In and 13% on Ga; and the lowest mode of the waves that double the cell, at q = (0, 0, 3/2), is 18 cm⁻¹, moving the atoms mostly perpendicular to c, with 56% of its kinetic energy on Sb (28% on Sb4 and 15% on Sb2), 27% on In and 16% on Ga. Under 40 cm⁻¹ the fit can be off by tens of cm⁻¹, and can hide a weak instability.", "A separate calculation of its harmonic spectrum, by frozen waves, found no imaginary mode at its own wavevectors.", "The remaining notes are on the crystal's structure and ground state.", "In r²SCAN+rVV10, a gap as narrow as this crystal's is often half the real one, or less."]}, "run_times": {"this_property": ["Drawing of randomly displaced supercells: 1 s on 4 vCPUs (AMD EPYC).", "r²SCAN+rVV10 single point, 146 runs: from 21 s (30 atoms, 32 k-points) to 2.7 min (50 atoms, 24 k-points) on 16 vCPUs, summing to 1.9 h.", "phono3py and FourPhonon, phonon Boltzmann transport with three-phonon scattering and randomly sampled four-phonon processes, after a fit of force constants to given forces (10 atoms, 867 three-phonon q-points): 2.5 min on 16 vCPUs (Intel Xeon).", "Together these used 31 vCPU-hours."]}}